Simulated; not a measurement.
{"formula": "BaAuZn2Al", "space_group": "I4mm", "property": "plasma frequency and Fermi velocity", "method": {"name": "r²SCAN", "program": "The DFT code and BoltzTraP2 26.3.1", "known_error": "In our tests on 28 metals, its plasma frequencies missed the measured ones by 13% in the median and were mostly too high, most of all in the magnets Fe and FeSn, at 1.7 and 2.6 times the measured."}, "notes": ["BoltzTraP2 interpolated the bands from 180 irreducible k-points. The sums over the Fermi surface are at 300 K, without spin–orbit coupling. The plasma frequency is Drude's, unscreened. All electrons are taken to have one mean free path λ, which isn't calculated. Correlations that make electrons heavier are left out."], "structure": {"cell": {"a": 4.652, "c": 10.433}, "sites": [["Ba", "2a", 0, 0, 0], ["Au", "2a", 0, 0, 0.3813], ["Zn", "4b", 0, 0.5, 0.2474], ["Al", "2a", 0, 0, 0.6292]], "relaxed_in": "r²SCAN", "starting_structure": "a calculated one from the Open Quantum Materials Database"}, "values": {"plasma_frequency_eV": 4.37, "rms_fermi_velocity_1e5_m_per_s": 5.24, "resistivity_times_mean_free_path_1e-16_ohm_m2": 17.4, "lowest_plasma_frequency_eV": 4.19, "highest_plasma_frequency_eV": 4.46, "resistivity_times_mean_free_path_along_best_axis_1e-16_ohm_m2": 15.2, "resistivity_times_mean_free_path_along_worst_axis_1e-16_ohm_m2": 24.3}, "ground_state": {"method": "r²SCAN", "program": "dft", "energy_above_hull_meV_per_atom": 97, "magnetic_order": "none"}, "notes_on_the_results": {"notes": ["The plasma frequency is 4.46 eV in the ab plane and 4.19 along c, with a root mean square of 4.37. On their own k-mesh, these sums have 0.60 states per eV and atom at the Fermi level.", "The resistivity times λ is 15.2 × 10⁻¹⁶ Ω m² in the ab plane and 24.3 along c, with a harmonic mean of 17.4."]}, "run_times": {"this_property": ["r²SCAN single point with band energies, 3 runs (5 atoms, 400 k-points): from 16 s (bands at 66 k-points) to 53 s (bands at 320 k-points) on 4 vCPUs (Intel Xeon), summing to 97 s.", "BoltzTraP2, band interpolation and Boltzmann transport, 2 runs (5 atoms, 4 bands): 12 s (66 irreducible k-points) and 15 s (180 irreducible k-points) on 4 vCPUs (AMD EPYC).", "Together these used 8.3 vCPU-minutes."]}}